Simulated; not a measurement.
{"formula": "Sr3YCr2O8", "space_group": "P1", "property": "band gap", "method": {"name": "HSE06, without phonons or spin–orbit coupling", "program": "dft", "known_error": "In our tests on 44 magnetic insulators of 3d metals, HSE06 missed the measured gap, mostly an edge of absorption, by 0.7 eV on average, and was usually too wide."}, "notes": ["Whether the gap is direct is judged in the zone of the magnetic cell, which is twice as large as the crystal's primitive cell and folds its bands.", "HSE06 can hold up moments and open a false gap in a compound that is really a metal, as many with one d electron or a mixed valence are.", "The remaining notes are on the crystal's structure and ground state.", "r²SCAN+U can choose the wrong magnetic order, or give one to a crystal that really has none.", "With a U, an order of the d orbitals can distort a crystal far more than it really does."], "caution": "The crystal's structure or ground state is in some doubt; see the notes after the results.", "structure": {"cell": {"a": 5.42, "b": 5.421, "c": 6.686, "alpha": 66.14, "beta": 89.57, "gamma": 88.84}, "sites": [["Sr", "1a", 0, 0, 0], ["Sr", "1a", 0.0037, 0.7144, 0.5752], ["Sr", "1a", 0.5031, 0.5035, 0.9953], ["Y", "1a", 0.476, 0.1929, 0.5604], ["Cr", "1a", 0.5024, 0.858, 0.285], ["Cr", "1a", 0.9996, 0.3604, 0.2843], ["O", "1a", 0.0506, 0.1868, 0.6073], ["O", "1a", 0.2512, 0.1206, 0.2735], ["O", "1a", 0.2572, 0.5997, 0.2906], ["O", "1a", 0.4859, 0.7374, 0.6054], ["O", "1a", 0.5169, 0.0322, 0.93], ["O", "1a", 0.7458, 0.5758, 0.3173], ["O", "1a", 0.7468, 0.1077, 0.3], ["O", "1a", 0.9875, 0.5191, 0.976]], "relaxed_in": "r²SCAN+U (U = 1 eV on Cr)", "starting_structure": "a guess, made by putting other elements into a known structure and scaling its cell"}, "values": {"band_gap_eV": 1.95, "gap_type": "indirect", "least_direct_gap_eV": 2.09, "sizes_of_the_largest_moments_within_atomic_spheres_μB": {"Cr": 2.35}}, "ground_state": {"method": "r²SCAN+U", "program": "dft", "energy_above_hull_meV_per_atom": 15, "band_gap_eV": 0.37, "magnetic_order": "antiferromagnetic", "kind_of_order_is_decided_in_this_method": false}, "notes_on_the_results": {"notes": ["The remaining notes are on the crystal's structure and ground state.", "The crystal's relaxation began in space group Amm2 with 14 atoms in the primitive cell, and didn't keep that symmetry.", "The magnetic order is undecided, since the lowest states are too close to rank with confidence.", "The gap depends on the order: in r²SCAN+U and on the same k-points, another state, with a net moment of 1.0 μB per formula unit, has a gap that is 0.07 eV wider."]}, "run_times": {"this_property": ["HSE06 single point with band energies (28 atoms, 18 k-points, bands at 9 k-points, spin-polarised): 3.7 min on 16 vCPUs (AMD EPYC)."]}}